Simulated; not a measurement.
{"formula": "Ba2Sr2In3", "space_group": "R-3m", "property": "relaxed structure and formation energy", "method": {"name": "r²SCAN", "program": "dft", "known_error": "On alloys and other crystals with few anions or none in our tests, it missed measured formation enthalpies by 0.05 eV per atom and volumes by 1.5% on average. Its competing phases and elements may have used any of our builds. Put on one zero, their energies agreed within 0.13 meV per atom in nine of ten, but about one magnetic run in fifty ended in another state."}, "notes": ["A learned potential took the relaxation's first steps, and DFT finished it. No distortion of lower symmetry was looked for, except any that an order of spins or orbitals brings, so the crystal may be unstable against one.", "The hull is built from a list of measured and predicted phases of these elements, in the same method. Most of those were relaxed by a learned potential and then loosely by DFT, which in a few left the potential's cell as it was.", "The states at the Fermi level are averaged over about 0.1 eV.", "A label such as In1 counts that element's sites, in the structure's order.", "The formation energy is relative to bcc Ba, fcc Sr (ferromagnetic in r²SCAN, unlike the real metal; the moments lower that metal by about 8 meV per Sr atom) and tetragonal In.", "Our list of phases has no other structure of this formula, so none was compared."], "caution": "Some of these results are doubtful; see the notes after them.", "structure": {"cell": {"a": 5.802, "c": 29.411}, "sites": [["Ba", "6c", 0, 0, 0.1244], ["Sr", "6c", 0, 0, 0.373], ["In", "3a", 0, 0, 0], ["In", "6c", 0, 0, 0.2549]], "relaxed_in": "r²SCAN", "before_relaxation": {"source": "a calculated one from the Alexandria database", "space_group": "R-3m", "cell": {"a": 5.818, "c": 29.47}, "sites": [["Ba", "6c", 0, 0, 0.124], ["Sr", "6c", 0, 0, 0.3729], ["In", "3a", 0, 0, 0], ["In", "6c", 0, 0, 0.2549]]}}, "values": {"formation_energy_eV_per_atom": -0.466, "energy_above_hull_meV_per_atom": 49, "cohesive_energy_eV_per_atom": 2.59, "band_gap_eV": 0.0, "states_at_fermi_level_per_eV_per_atom": 0.49, "unenhanced_sommerfeld_coefficient_mJ_per_K2_per_mol_of_atoms": 1.16, "density_g_per_cm3": 4.62, "volume_Å3_per_atom": 40.82, "magnetic_order": "ferrimagnetic", "kind_of_order_is_decided_in_this_method": true, "net_moment_μB_per_formula_unit": 0.98, "dimensions_of_bonding": 3, "is_polar": false, "nearest_neighbours_Å": {"Sr–In": 3.47, "Ba–In": 3.61}, "neighbours": {"Ba": "5 In (3 at 3.61, 1 at 3.66 and 1 at 3.84 Å), 3 Ba at 4.17 Å and 3 Sr at 4.17 Å", "Sr": "7 In (1 at 3.47, 3 at 3.54 and 3 at 3.55 Å), 3 Sr at 4.08 Å and 3 Ba at 4.17 Å", "In1": "6 Sr at 3.55 Å and 2 Ba at 3.66 Å", "In2": "4 Sr (1 at 3.47 and 3 at 3.54 Å) and 4 Ba (3 at 3.61 and 1 at 3.84 Å)"}, "lowest_mixture_of_other_formulas": [{"formula": "BaIn", "space_group": "Cmcm", "share_of_atoms": 0.571, "formation_energy_eV_per_atom": -0.579, "structure_is_from": "the Materials Project"}, {"formula": "Sr28In11", "space_group": "Imm2", "share_of_atoms": 0.242, "formation_energy_eV_per_atom": -0.388, "structure_is_from": "the Materials Project"}, {"formula": "Sr3In2", "space_group": "C2/c", "share_of_atoms": 0.186, "formation_energy_eV_per_atom": -0.484, "structure_is_by_analogy": true}], "energy_above_that_mixture_meV_per_atom": 49}, "notes_on_the_results": {"notes": ["Only some starts reach its moments, and DFT often gives such a metal moments that the real one lacks, so this one's may not be real."]}, "run_times": {"relaxation_and_ground_state": ["The learned potential PET-MAD, first guess at the structure, which DFT may not use (7 atoms): 13 s on 4 vCPUs (Intel Xeon).", "r²SCAN single point, 8 runs (7 atoms): from 7 s (108 k-points, light settings) to 35 s (108 k-points, spin-polarised, light settings) on 4 vCPUs (AMD EPYC), summing to 1.9 min.", "r²SCAN single point, 6 runs (14 atoms, spin-polarised, light settings): from 11 s (98 k-points) to 17 s (100 k-points) on 16 vCPUs (AMD EPYC), summing to 76 s.", "r²SCAN relaxation, 4 runs: from 8 s (7 atoms, 196 k-points, 5 steps) to 25 s (14 atoms, 196 k-points, spin-polarised, 4 steps) on 16 vCPUs (AMD EPYC), summing to 64 s.", "r²SCAN single point with band energies, 3 runs (7 atoms, 392 k-points, spin-polarised): from 14 s (bands at 15 k-points) to 19 s (bands at 98 k-points) on 16 vCPUs (AMD EPYC), summing to 49 s.", "Together these used 59 vCPU-minutes."]}}